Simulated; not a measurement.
{"formula": "KSnAsTe3", "space_group": "P2_1/m", "property": "electric field gradients and quadrupole couplings", "method": {"name": "r²SCAN+rVV10", "program": "dft", "known_error": "In our tests on 74 crystals, 83 quadrupole couplings of various elements lay typically 10% from the measured ones, and within 25% four times in five, though small ones can be far off."}, "notes": ["The gradients are for atoms at rest. Vzz is the tensor's principal value of largest size. A coupling is the size of eQVzz/h, for the isotope's tabulated quadrupole moment Q (Stone, IAEA, INDC(NDS)-0833, 2021). A site's number counts its element's sites in the structure's order.", "Spin–orbit coupling is left out, which can move the gradients at and beside Sn and Te. In our tests it moved some heavy elements' by next to nothing, and Bi's in Bi₂Se₃ by over half."], "caution": "Some of these results are doubtful; see the notes after them.", "structure": {"cell": {"a": 9.16, "b": 4.254, "c": 11.085, "beta": 109.3}, "sites": [["K", "2e", 0.2209, 0.25, 0.2653], ["Sn", "2e", 0.1316, 0.25, 0.5522], ["As", "2e", 0.6371, 0.25, 0.1464], ["Te", "2e", 0.1293, 0.25, 0.8103], ["Te", "2e", 0.5891, 0.25, 0.8915], ["Te", "2e", 0.6419, 0.25, 0.4297]], "relaxed_in": "r²SCAN+rVV10", "starting_structure": "a guess, made by putting other elements into a known structure and scaling its cell"}, "values": {"sites": {"K": {"Vzz_1e21_V_per_m2": -0.83, "asymmetry": 0.15, "isotope": "39K", "quadrupole_coupling_size_MHz": 1.21, "highest_NQR_line_MHz": 0.609}, "Sn": {"Vzz_1e21_V_per_m2": -9.19, "asymmetry": 0.25}, "As": {"Vzz_1e21_V_per_m2": -4.9, "asymmetry": 0.1, "Vzz_axis": "at 15° to its shortest bond (to Te)", "isotope": "75As", "quadrupole_coupling_size_MHz": 36.8, "highest_NQR_line_MHz": 18.4}, "Te1": {"Vzz_1e21_V_per_m2": -7.81, "asymmetry": 0.88}, "Te2": {"Vzz_1e21_V_per_m2": 17.9, "asymmetry": 0.66}, "Te3": {"Vzz_1e21_V_per_m2": -13.9, "asymmetry": 0.4}}}, "ground_state": {"method": "r²SCAN+rVV10", "program": "dft", "energy_above_hull_meV_per_atom": 67, "magnetic_order": "none"}, "notes_on_the_results": {"notes": ["By Löwdin's projections, As's p orbital along the axis of Vzz holds 0.99 electrons, and the two across it 0.96 each on average. These counts move charge from anions to cations, so they compare only between sites with like neighbours, and to about 0.03 electron. In our tests an imbalance of under 0.2 electron followed the gradient poorly.", "Where the asymmetry is near 1, Vzz's sign and axis say little.", "The remaining notes are on the crystal's structure and ground state.", "In r²SCAN+rVV10, a gap as narrow as this crystal's is often half the real one, or less."]}, "run_times": {"this_property": ["r²SCAN+rVV10 single point with electric field gradients (12 atoms, 100 k-points): 18 s on 16 vCPUs (Intel Xeon).", "r²SCAN+rVV10 single point (12 atoms, 100 k-points): 20 s on 16 vCPUs (Intel Xeon).", "Together these used 10 vCPU-minutes."]}}